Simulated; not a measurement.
{"formula": "InN", "space_group": "P6_3mc", "property": "a dopant's or impurity's charge states, levels and formation energy", "of": {"defect": "interstitial Cu"}, "series": ["Guests between the atoms in InN (P6_3mc)", "Cu between the atoms in different crystals"], "results": {"r²SCAN": {"method": {"name": "r²SCAN supercell at one k-point, searched from several starting structures in PBEsol, corrected for its size, and set against HSE06's band edges, with the energies of the states that are stable or nearly so from a larger supercell of 140 atoms at four k-points", "program": "VASP 6.6.1 for the supercells and the alignment of the band edges, and our DFT code for the host's permittivities, gap in HSE06 and competing phases, with our own scripts for the search, the relaxations and the size correction", "known_error": "As it's run here, against 10 measured levels of interstitials (all in Si or Ge), this method was 0.08 eV off on average, or 7% of the gap (18% at worst), where guessing mid-gap is 27% off. Any that it didn't find in the gap (2) count as at its edge. That passed our mark. For impurities of all sorts it missed our pass mark in Ge, since it lacked over a fifth of the levels and it often mistook the change from one guest to another: 29 levels were 24% of the gap off on average, and mostly too high. The tests of the method as it's run here weren't blind: the calculation, and our rules for which values count, were refined after results on those cases had been seen, though nothing was fitted to them. Formation energies were checked only for 8 interstitial 3d metals in Si, and were 0.43 eV (16%) from measured ones on average, and mostly too low.", "formation_energies": "They are VASP's, all lowered by 0.05 eV, which is our DFT code's difference from it on single points at a charge of +1, each with its own elements. That is because VASP's PAW files here are lighter."}, "values": {"host_band_gap_in_HSE06_eV": 0.68, "stable_charges": [1, 0], "transition_levels": [{"charges": "+1/0", "rests_on": "a hydrogen-like model with r²SCAN's band mass", "above_valence_band_eV": 0.67, "below_conduction_band_eV": 0.01, "kind": "shallow donor"}], "formation_energy_with_fermi_level_at_valence_band_top_eV": {"+1": 1.21, "0": 1.88}, "formation_energy_with_fermi_level_in_mid_gap_eV": 1.55, "growth_for_these_energies": {"chemical_potentials_from_elements_at_0_K_eV": {"Cu": -0.23}, "in_equilibrium_with": ["elemental In", "solid CuIn₂ (structure by analogy)"]}}, "bader_charges": {"method": "Bader's partition of r²SCAN's density in our DFT code, on VASP's structures and spins, in units of e. They are usually much smaller than formal charges.", "by_the_cell's_charge": {"+1": {"guest": 0.42, "nearest_neighbours": [{"element": "N", "count": 3, "mean_charge": -1.53, "in_the_perfect_crystal": -1.56}]}}}, "second_code": {"method": "Our DFT code repeated the stable states in r²SCAN as single points on VASP's structures and spins, with its own PAW files and its own energies of the elements. It then searched each for a lower electronic state, with the spin free and the atoms held. The structures, the band edges, any change in a larger supercell and any hydrogen-like estimate are taken from the first calculation, so those aren't checked.", "formation_energy_from_the_elements_in_mid_gap": {"VASP_eV": 1.37, "dft_eV": 1.31, "difference_as_percent": -3.9}, "search_by_charge": {"+1": "It found no state more than 0.05 eV lower."}}}, "HSE06": {"method": {"name": "HSE06 supercell at one k-point, with the atoms relaxed from where r²SCAN left them after a search in PBEsol, and corrected for its size, with r²SCAN's changes of energy in a larger supercell of 140 atoms at four k-points", "program": "Our DFT code, after the semilocal runs in VASP 6.6.1, with our own scripts for the search, the relaxations and the size correction", "known_error": "As it's run here, against 9 measured levels of interstitials (all in Si or Ge), this method was 0.13 eV off on average, or 12% of the gap (28% at worst), where guessing mid-gap is 26% off. Any that it didn't find in the gap (2) count as at its edge. That missed our pass mark, since it lacked over a fifth of the levels. It gave no value for 1 more. For impurities of all sorts it missed our pass mark in Ge, since it lacked over a fifth of the levels and it often mistook the change from one guest to another: 30 levels were 24% of the gap off on average, and mostly too high. The tests of the method as it's run here weren't blind: the calculation, and our rules for which values count, were refined after results on those cases had been seen, though nothing was fitted to them."}, "values": {"host_band_gap_eV": 0.68, "stable_charges": [1, 0], "transition_levels": [{"charges": "+1/0", "rests_on": "a hydrogen-like model with r²SCAN's band mass", "above_valence_band_eV": 0.68, "below_conduction_band_eV": 0.0, "kind": "shallow donor"}]}}, "DD-RSH-CAM": {"method": {"name": "DD-RSH-CAM supercell at one k-point, with the atoms relaxed from where r²SCAN left them after a search in PBEsol, and corrected for its size, with r²SCAN's changes of energy in a larger supercell of 140 atoms at four k-points", "program": "Our DFT code, after the semilocal runs in VASP 6.6.1, with our own scripts for the search, the relaxations and the size correction", "known_error": "As it's run here, against 9 measured levels of interstitials (all in Si or Ge), this method was 0.23 eV off on average, or 20% of the gap (54% at worst), and mostly too high, where guessing mid-gap is 26% off. Any that it didn't find in the gap (2) count as at its edge. That missed our pass mark, since it lacked over a fifth of the levels. It gave no value for 1 more. For impurities of all sorts it missed our pass mark in Ge, since it lacked over a fifth of the levels and it often mistook the change from one guest to another: 30 levels were 23% of the gap off on average, and mostly too high. The tests of the method as it's run here weren't blind: the calculation, and our rules for which values count, were refined after results on those cases had been seen, though nothing was fitted to them."}, "values": {"host_band_gap_eV": 0.68, "stable_charges": [2, 1, 0], "transition_levels": [{"charges": "+2/+1", "above_valence_band_eV": 0.29, "below_conduction_band_eV": 0.39}, {"charges": "+1/0", "rests_on": "a hydrogen-like model with r²SCAN's band mass", "above_valence_band_eV": 0.68, "below_conduction_band_eV": 0.0, "kind": "shallow donor"}], "capture_of_a_carrier": {"charge_before": 2, "captures": "electron", "zero_phonon_line_eV": 0.39, "relaxation_energy_eV": 0.61, "mean_phonon_energy_meV": 56, "huang_rhys_factor": 10.9, "classical_barrier_to_nonradiative_capture_eV": 0.02, "emission_peak_if_radiative_eV": null, "emission_width_at_300_K_eV": null}}}}, "agreement": "The functionals r²SCAN, HSE06 and DD-RSH-CAM agree that this defect can turn positive (a donor level), but not on its charges: in r²SCAN and HSE06 it is stable at a charge of +1 and 0; in DD-RSH-CAM at +2, +1 and 0. A level counts here however deep it is, and needn't dope the crystal. The one level that can be compared is (+1/0): r²SCAN, HSE06 and DD-RSH-CAM make it shallow by the same hydrogen-like model, and differ by 1% of the gap. These results aren't independent: the hybrids start from r²SCAN's structures and spins, or from each other's, and try no other charge, and r²SCAN takes HSE06's band edges.", "formation_energy_from_the_elements_in_mid_gap": {"about": "The guest comes from its element at 0 K, and any atom that it replaces returns to its own, so no compound limits their chemical potentials. The Fermi level is in the middle of HSE06's gap, and each method has its own lowest charge there. The elements have r²SCAN's structures and magnetic orders in each method, but for weak moments and moves worth under 0.05 eV, and any change that r²SCAN found in a larger supercell is added in each. Unless it's noted otherwise, the r²SCAN and rev-vdW-DF2 values are VASP's, shifted by our DFT code's difference from it on single points in r²SCAN. The HSE06 value comes from the same code and supercells as its levels, with no dispersion forces. The rev-vdW-DF2 value comes from single points in VASP on r²SCAN's structures and spins, at each charge within 0.5 eV of the lowest in r²SCAN. HSE06's and rev-vdW-DF2's formation energies haven't been checked against measurements.", "r²SCAN": {"program": "VASP, shifted towards our DFT code", "charge": 1, "energy_eV": 1.31}, "HSE06": {"program": "our DFT code", "charge": 1, "energy_eV": 1.21, "by_charge_with_fermi_level_at_valence_band_top_eV": {"+1": 0.87}}, "rev-vdW-DF2": {"program": "VASP, shifted towards our DFT code", "charge": 1, "energy_eV": 1.34}, "agreement": {"on_the_sign": "they agree", "spread_eV": 0.13, "spread_as_percent_of_the_mean_size": 10}}, "explaining_quantities": {"about": "These are for the first supercell, and the charges that came out stable, except those whose energy is only an estimate. Each functional relaxes from the last one's structure, and stops once it's predicted to gain under 8 meV more (16 in r²SCAN, after its first step), so distances may be a few hundredths of an Å off its own minimum, or still the last one's. One k-point can split bonds that should be equal, by as much as 6% for a soft centre in a narrow gap, and so a splitting of that size doesn't show a real distortion. A guest's move off its site may be false too. Orbitals are Kohn–Sham ones at the supercell's one k-point, which misses the band edges, and count from that functional's own valence-band top with no correction for the cell's charge, so they aren't transition levels. The nearest atoms needn't all be bonded.", "host_band_edges_on_r²SCAN's_structure_with_the_mean_potentials_aligned": {"r²SCAN": {"valence_band_top_eV": 0.0, "conduction_band_bottom_eV": 0.08}, "HSE06": {"valence_band_top_eV": -0.49, "conduction_band_bottom_eV": 0.19}}, "host_static_permittivity_in_HSE06_principal_values": [12.0, 12.0, 13.5], "r²SCAN": {"moments_and_shares": "within VASP's atomic spheres", "by_charge": {"+1": {"nearest_atoms_Å": {"N": [2.07, 2.07, 2.09], "In": [2.55, 2.56, 2.56]}, "largest_move_of_a_host_atom_Å": 0.18, "the_cell's_moment_μB": 0, "highest_filled_orbital": {"eV": 0.03, "percent_on_the_guest": 36}, "lowest_empty_orbital": {"eV": 1.3, "percent_on_the_guest": 3}}}}, "HSE06": {"moments_and_shares": "Hirshfeld's and Voronoi's, in our DFT code", "by_charge": {"+1": {"no_atom_moved_in_this_functional": true, "nearest_atoms_Å": {"N": [2.07, 2.07, 2.09], "In": [2.55, 2.56, 2.56]}, "largest_move_of_a_host_atom_Å": 0.18, "the_cell's_moment_μB": 0, "highest_filled_orbital": {"eV": -0.13, "percent_on_the_guest": 10}, "lowest_empty_orbital": {"eV": 1.91, "percent_on_the_guest": 2}}}}, "DD-RSH-CAM": {"moments_and_shares": "Hirshfeld's and Voronoi's, in our DFT code", "by_charge": {"+2": {"nearest_atoms_Å": {"N": [1.99, 1.99, 1.99], "In": [2.59]}, "largest_move_of_a_host_atom_Å": 0.26, "the_cell's_moment_μB": 1, "moment_on_the_guest_μB": 0.77, "highest_filled_orbital": {"eV": -0.27, "percent_on_the_guest": 0}, "lowest_empty_orbital": {"eV": 2.0, "percent_on_the_guest": 2}}, "+1": {"nearest_atoms_Å": {"N": [2.08, 2.08, 2.1], "In": [2.55, 2.56, 2.56]}, "largest_move_of_a_host_atom_Å": 0.17, "the_cell's_moment_μB": 0, "highest_filled_orbital": {"eV": -0.2, "percent_on_the_guest": 3}, "lowest_empty_orbital": {"eV": 2.08, "percent_on_the_guest": 1}}}}}, "structure": {"host": {"relaxed_in": "r²SCAN", "relaxed_by": "our DFT code", "cell": {"a": 3.547, "c": 5.722}, "sites": [["In", "2b", "1/3", "2/3", 0], ["N", "2b", "1/3", "2/3", 0.3794]], "starting_structure": "a measured one from the Crystallography Open Database"}, "defect_in_r²SCAN": {"supercell_vectors_Å": [[10.642, 0.0, 0.0], [5.321, 9.217, 0.0], [0.0, 0.0, 11.444]], "the_16_nearest_atoms_from_the_guest_by_charge_Å": {"+1": [["N", 0.02, 2.0, 0.52], ["N", -1.73, -1.01, 0.52], ["N", 1.75, -1.01, 0.51], ["In", -1.88, 1.09, 1.33], ["In", 0.01, -2.19, 1.32], ["In", 1.91, 1.09, 1.32], ["In", -1.78, -1.04, -1.73], ["In", 0.02, 2.08, -1.73], ["In", 1.82, -1.04, -1.73], ["N", -1.76, 1.03, -2.36], ["N", 0.02, -2.06, -2.36], ["N", 1.8, 1.03, -2.36], ["N", -1.76, 1.03, 3.45], ["N", 0.02, -2.06, 3.45], ["N", 1.81, 1.03, 3.45], ["N", -3.56, 2.06, 0.5]]}}}, "notes": {"on all the methods": ["Charges from +3 to −1 were calculated, in a supercell of 72 atoms whose images lie 10.6 Å apart. There, at one mean-value k-point, away from Γ, VASP relaxed 40 defect structures with PBEsol, and then, with r²SCAN, the best at each charge that the defect held. A relaxation stops, often at its first step in the second functional, once it is predicted to gain under 4 meV more in the first or 8 meV in the second (16 after its first step), and that gain is counted. One that runs out of steps may have up to 50 meV left. The size correction (after Kumagai and Oba) uses a static permittivity of 12.0 to 13.5 by axis, from our DFT code's perturbation theory with HSE06. That permittivity may not be converged. Of the structures in PBEsol, 24 began from random places, at charges of +2 and +1, and one of these came to no usable end. Where PBEsol left other forms near the best there, the lowest few were relaxed in r²SCAN too. Last, two in PBEsol began from the best structure of a nearby charge. That stage found no clearly lower state that is counted.", "Only its likeliest places and some random ones were calculated, so a lower one may have been missed.", "A guest that takes a host atom's site, and leaves that atom between the others, can count as this defect too, but the search often misses such forms. The values aren't compared with those of the two as separate defects, which may cost less.", "With so narrow a gap in r²SCAN the bands are far from parabolic, so the band mass is rough, and so is a shallow level's depth.", "Only the nearest neighbours are listed, so longer bonds may be left out.", "Every value leaves out spin–orbit coupling.", "The host was relaxed with its symmetry kept. On a coarser k-mesh that both codes took, VASP's gap with the supercell's PAW files differs from our DFT code's in HSE06 by −0.010 eV (−1.4%), and in DD-RSH-CAM by +0.002 eV (+0.3%).", "DD-RSH-CAM's share of exact exchange comes from the electronic permittivity in HSE06, since r²SCAN nearly closes the gap, and wasn't made self-consistent. Fitted to the screening in the random-phase approximation on r²SCAN's bands, its inverse range is 1.35 Å⁻¹.", "The search can still miss a lower structure. In 91 settled defects of a random sample, twelve further random starting structures at each charge that they held lowered the least energy at some Fermi level by over 0.1 eV in 11, in r²SCAN's first supercell. The median of those falls was 0.4 eV (17% of the gap), and the largest 1.9 eV. Counting unstable charges too, 27 of 424 states fell by over 0.1 eV. This record's values include no such further random structures.", "To scale any error here, 0.1 eV is 15% of this crystal's gap in HSE06. The tests and other runs of ours that the methods' notes cite mostly used earlier builds of the programs."], "on r²SCAN": ["Aligned by the mean electrostatic potential, HSE06's valence-band top lies 0.49 eV below r²SCAN's, and its conduction-band bottom 0.11 eV above r²SCAN's, whose gap is 0.08 eV with the supercell's settings. Unless it is said below, a deep level stays put while those edges move, so its depth changes by that edge's shift.", "With r²SCAN, VASP also relaxed the states that are stable or nearly so in a larger supercell, of 140 atoms whose images lie 13.6 Å apart, and corrected them likewise. That changed their energies by −0.05 eV at +1. In that cell they and the perfect crystal were last relaxed with four k-points in place of one, which by itself changed their energies by up to 0.01 eV. The results include those changes, while the structures are the first cell's. Any other charge takes the change of the nearest one that was repeated. Counting from the valence-band top, the first cell alone gave (+1/0) shallow, under 0.01 eV from the conduction-band bottom by a hydrogen-like model.", "The level (+1/0) is shallow: no deeper state of its electron was found by a search that began in PBEsol, and a hydrogen-like model with a calculated band mass of 0.062 free-electron masses binds it by under 0.01 eV.", "At a charge of +1, it has 3 N at 2.07 Å.", "By these energies the crystal can't form from N₂ at 1000 K and 1 bar (−1.03 eV for N), so the growth that needs the least of that gas is taken, whether or not it is the best. From its element at 0 K, whatever else that would form, it costs 0.23 eV less.", "Where Cu has a partly filled d or f shell, its levels are less sure, since r²SCAN misplaces such a shell.", "These numbers aren't settled, and are only for information. With the Fermi level at the valence-band top, the formation energy came out at 1.54 eV at a charge of +2.", "With the Fermi level at the valence-band top, the formation energy is 2.65 eV at a charge of +3. By these runs that charge is never stable, and in a larger cell the defect may not keep it.", "The chemical potentials rest on energies at 0 K in r²SCAN, by our DFT code, of the elements, the host and any competing phases, each relaxed within its symmetry and searched for lower magnetic states in small cells. Those phases were picked from lists of known and predicted crystals by earlier calculations and learned potentials' estimates, so one may have been missed. Unmeasured cells that seem to be only the host with a little of the guest weren't counted.", "The potentials depend on a compound of which our lists have no measured structure. If it isn't really so stable, the defect would usually cost less."], "on HSE06": ["Our DFT code then relaxed the perfect cell and four of the defect's structures in HSE06, on the same lattice. The perfect cell's atoms hardly moved. The valence-band top and the gap of 0.68 eV are HSE06's by our DFT code for the crystal's own cell, whose atoms were relaxed likewise, but on a k-mesh and with its symmetry kept. That hardly changed the gap.", "At each structure's end our DFT code searched for a lower electronic state, with the net spin free. The atoms were held in that search, so it can miss a state that is lower only once they have moved. At a charge of +3 it found a state 0.27 eV lower, with a net moment of 2.0 μB, which isn't counted, since a carrier is in a band or a wide orbital there, which gains too much by exchange with itself in so small a cell.", "With r²SCAN, VASP also relaxed the states that are stable or nearly so in a larger supercell, of 140 atoms whose images lie 13.6 Å apart, and corrected them likewise. That changed their energies by −0.05 eV at +1. In that cell they and the perfect crystal were last relaxed with four k-points in place of one, which by itself changed their energies by up to 0.01 eV. HSE06 wasn't run in that cell, and its energies at those charges are given the same changes. Any other charge takes the change of the nearest one that was repeated.", "As the Fermi level rises through the gap, the defect's charge goes from +1 to 0. (+1/0) is shallow: no deeper state of its electron was found, and a hydrogen-like model with a calculated band mass of 0.062 free-electron masses binds it by under 0.01 eV. No negative state was found to be stable in the gap.", "Counting from the valence-band top, the study from r²SCAN's energies, in the same gap, has (+1/0) shallow, under 0.01 eV from the conduction-band bottom by a hydrogen-like model.", "At a charge of +1, it has 3 N at 2.07 Å.", "In HSE06 some of the charge is in a band at a charge of 0, so that state is left out.", "The defect's own relaxation in HSE06 gained 0.02 eV at +3, 0.05 eV at +2 and 0.00 eV at +1.", "Where Cu has a partly filled d or f shell, its levels are less sure, since its starting structures and spins come from semilocal functionals, and a hybrid too can misplace such a shell.", "These further numbers aren't settled. A state at a charge of 0 isn't counted, since some of the charge is in a band. If it is counted, then by HSE06's own states, at +3, +2, +1 and 0, (+1/0) lies 1.00 eV inside the conduction band. The energy of so spread an electron depends on the cell. At its one k-point, the perfect crystal's lowest empty level lies 1.30 eV above the conduction-band bottom, and the electron gains up to 0.12 eV by exchange with itself.", "A shallow level's depth isn't the hybrid's own, since the model takes the mass and permittivity that the study in r²SCAN used."], "on DD-RSH-CAM": ["Our DFT code then relaxed the perfect cell and four of the defect's structures in DD-RSH-CAM, on the same lattice. The perfect cell's atoms hardly moved. The valence-band top and the gap of 0.68 eV are DD-RSH-CAM's by our DFT code for the crystal's own cell, whose atoms were relaxed likewise, but on a k-mesh and with its symmetry kept. That hardly changed the gap. DD-RSH-CAM's share of exact exchange falls from 100% at short range to 14% at long range, which is the inverse of the crystal's electronic permittivity, and is half way between at 0.4 Å.", "At each structure's end our DFT code searched for a lower electronic state, with the net spin free. The atoms were held in that search, so it can miss a state that is lower only once they have moved. For the states that count it found none more than 0.03 eV lower.", "With r²SCAN, VASP also relaxed the states that are stable or nearly so in a larger supercell, of 140 atoms whose images lie 13.6 Å apart, and corrected them likewise. That changed their energies by −0.05 eV at +1. In that cell they and the perfect crystal were last relaxed with four k-points in place of one, which by itself changed their energies by up to 0.01 eV. DD-RSH-CAM wasn't run in that cell, and its energies at those charges are given the same changes. Any other charge takes the change of the nearest one that was repeated.", "As the Fermi level rises through the gap, the defect's charge goes from +2 to +1, then 0. (+2/+1) lies 0.29 eV above the valence-band top and 0.39 eV below the conduction-band bottom. (+1/0) is shallow: no deeper state of its electron was found, and a hydrogen-like model with a calculated band mass of 0.062 free-electron masses binds it by under 0.01 eV. No negative state was found to be stable in the gap.", "Counting from the valence-band top, the study from r²SCAN's energies, in HSE06's gap of 0.7 eV, has (+1/0) shallow, under 0.01 eV from the conduction-band bottom by a hydrogen-like model.", "At a charge of +1, it has 3 N at 2.09 Å. At a charge of +2, with one unpaired electron and 74% of the atoms' spin on one Cu, it has 3 N at 1.99 Å.", "In DD-RSH-CAM some of the charge is in a band at a charge of +3 and 0, so those are left out.", "The defect's own relaxation in DD-RSH-CAM gained 0.17 eV at +2 and 0.02 eV at +1.", "At a charge of +2 the defect can capture an electron from the conduction-band bottom, which frees 0.39 eV. The atoms then move, by 2.2 amu^½ Å in mass-weighted distance, and give 0.61 eV to phonons, which is more than that, so it gives off no light. Of that relaxation, 0.12 eV is the correction for the cell's size, mostly for the ions' polarisation beyond it. The motion and its forces are only those within the cell. By the forces that set off that motion, the phonons' mean energy is 56 meV, and so the Huang–Rhys factor is 11. The two states' parabolas cross 0.02 eV up, which is the classical barrier to capture without light. Any error in DD-RSH-CAM's gap passes into these energies. Stiff modes rule the phonons' mean energy, so the Huang–Rhys factor is a lower bound. This isn't the light of a transition within Cu's own d or f shells, which wasn't calculated. This hybrid's light, as it's calculated here, wasn't checked against measurement. This capture's relaxation rests on one k-point in the first supercell, and has no usable check on more. ", "Where Cu has a partly filled d or f shell, its levels are less sure, since its starting structures and spins come from semilocal functionals, and a hybrid too can misplace such a shell. That near the valence-band top, and at so high a charge, (+2/+1) may not lie in the gap at all, given the error of the correction for the cell's size.", "These further numbers aren't settled. A state at a charge of 0 isn't counted, since some of the charge is in a band. If it is counted, then by DD-RSH-CAM's own states, at +3, +2, +1 and 0, (+1/0) lies 1.03 eV inside the conduction band. The energy of so spread an electron depends on the cell. At its one k-point, the perfect crystal's lowest empty level lies 1.47 eV above the conduction-band bottom, and the electron gains up to 0.24 eV by exchange with itself.", "A shallow level's depth isn't the hybrid's own, since the model takes the mass and permittivity that the study in r²SCAN used."]}, "run_times": ["HSE06 single point, with a search for lower states, in our DFT code (72 atoms): 283 s on 8 vCPUs (AMD EPYC).", "HSE06 relaxation, with a search for lower states, in our DFT code, 5 runs (72 to 73 atoms): 118 to 3,331 s each on 8 vCPUs (AMD EPYC, Intel Xeon).", "HSE06 band edges of the host in our DFT code (4 atoms): 7 s on 16 vCPUs (AMD EPYC).", "HSE06 relaxation of the host's own cell in our DFT code (4 atoms): 11 s on 8 vCPUs (AMD EPYC).", "DD-RSH-CAM single point, with a search for lower states, in our DFT code, 2 runs (72 to 73 atoms): 322 to 389 s each on 8 vCPUs (AMD EPYC, Intel Xeon).", "DD-RSH-CAM relaxation, with a search for lower states, in our DFT code, 5 runs (72 to 73 atoms): 257 to 11,890 s each on 8 vCPUs (AMD EPYC, Intel Xeon).", "DD-RSH-CAM band edges of the host in our DFT code, 2 runs (4 atoms): 10 to 19 s each on 16 vCPUs (AMD EPYC, Intel Xeon).", "DD-RSH-CAM relaxation of the host's own cell in our DFT code (4 atoms): 12 s on 8 vCPUs (AMD EPYC).", "HSE06 single point of a reference in our DFT code (1 atoms): 15 s on 8 vCPUs (AMD EPYC).", "r²SCAN single point, with a search for lower states, in our DFT code, 2 runs (72 to 73 atoms): 39 to 159 s each on 8 vCPUs (AMD EPYC, Intel Xeon).", "r²SCAN single point of a reference in our DFT code (1 atoms): 4 s on 8 vCPUs (AMD EPYC)."]}